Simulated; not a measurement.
{"material": "phosphorene on PtSeTe", "family": "stacked monolayers of unlike semiconductors", "design": {"first": "PtSeTe", "second": "phosphorene"}, "what": "The band offsets of one monolayer on another. The barrier for an electron is the second sheet's conduction edge less the first's, and for a hole the first's valence edge less the second's. Where a sheet's two faces are of different elements, the one named last faces the other sheet. A polar sheet's free structure may be given either way up. No sheet's stability was tested. Structures are Cartesian, in Å.", "method": "Each free sheet is relaxed in r²SCAN+rVV10 within its structure type, after a rough relaxation in PBEsol. Its band edges against the vacuum are HSE06's, with r²SCAN's shift by spin–orbit coupling. A slightly strained common cell, relaxed in r²SCAN+rVV10, adds the dipole that joining makes. It stands for a twisted or incommensurate stack, on which the spacing and binding depend. The sheets' mixing of states and screening of each other are left out, as are excitons, and an alloy is one ordered cell. All is in VASP, without spin polarisation.", "check_against_measurements": {"summary": "No barrier for electrons was scored against a measurement in this family. Five between dichalcogenides of Mo, W or Pt were missed by 0.07 eV on average (Baranowski 2017, Li 2021, Catanzaro 2023, Zhao 2024, Zhang 2025). The one that was found for another sheet, from MoS₂ into BN, is converted from two measurements for holes that disagree (Xing 2020, Huberich 2026), and the calculation is 1.3 eV under their mean. The barrier for holes failed its check, mostly through doubtful measurements that it missed by up to 2.8 eV, as from WSe₂ into SnS₂ (Zribi 2019). It was 0.4 to 0.5 eV too small into BN from three dichalcogenides (Ulstrup 2019, Sushko 2020, Magorrian 2022), and 0.4 too large from MoSe₂ into PbI₂ (Xiao 2020). From WS₂ into GaS it is 0.97 eV, against 0.58 for stoichiometric GaS and 0.92 for a sulphur-poor film (Lu 2021). The least change below is a guess from those misses. No binding energy was checked.", "properties": {"barrier for electrons": {"bar": "unchecked", "least_change_taken_as_resolved": "0.6 eV"}}, "failed": {"barrier for holes": "an error in a change of 1.12 eV, against a bar of 0.35 and 1.07 for predicting no change, mostly through three doubtful measurements among nine"}}, "caution": "Some of these results are doubtful; see the notes after them.", "first": {"name": "PtSeTe", "formula": "PtTeSe", "structure_type": "octahedra, like CdI₂", "edges_against_the_facing_vacuum_eV": {"r2SCAN": {"valence": -4.976, "conduction": -3.849}, "HSE06": {"valence": -5.115, "conduction": -3.682}, "HSE06_with_spin_orbit_shift": {"valence": -4.844, "conduction": -3.713}}, "edges_in_this_cell's_zone": ["Γ", "0.82 Å⁻¹ from Γ"], "gap_eV": 1.131, "least_direct_gap_eV": 1.656, "vacuum_rise_from_far_to_facing_side_eV": -0.883, "before_relaxing": {"symbols": ["Se", "Pt", "Te"], "cell": [[3.6608, 0.0, 0.0], [-1.8304, 3.170346, 0.0], [0.0, 0.0, 17.188142]], "positions": [[-0.0, 2.113564, 7.0], [0.0, 0.0, 8.444454], [1.8304, 1.056782, 10.188142]]}, "relaxed": {"symbols": ["Se", "Pt", "Te"], "cell": [[3.832608, 0.0, 0.0], [-1.916304, 3.319136, 0.0], [0.0, 0.0, 16.727501]], "positions": [[-0.0, 2.212757, 7.0], [-0.0, 0.0, 8.309944], [1.916304, 1.106379, 9.727501]]}}, "second": {"name": "phosphorene", "formula": "P", "structure_type": "puckered, like black phosphorus", "edges_against_the_facing_vacuum_eV": {"r2SCAN": {"valence": -5.189, "conduction": -4.121}, "HSE06": {"valence": -5.442, "conduction": -3.887}, "HSE06_with_spin_orbit_shift": {"valence": -5.441, "conduction": -3.887}}, "edges_in_this_cell's_zone": ["0.09 Å⁻¹ from Γ", "Γ"], "gap_eV": 1.554, "least_direct_gap_eV": 1.555, "vacuum_rise_from_far_to_facing_side_eV": 0.0, "before_relaxing": {"symbols": ["P", "P", "P", "P"], "cell": [[3.2956, 0.0, 0.0], [0.0, 4.5368, 0.0], [0.0, 0.0, 16.0972]], "positions": [[0.0, 0.362944, 9.0972], [1.6478, 1.905456, 9.0972], [1.6478, 2.631344, 7.0], [0.0, -0.362944, 7.0]]}, "relaxed": {"symbols": ["P", "P", "P", "P"], "cell": [[3.280529, 0.0, 0.0], [0.0, 4.582374, 0.0], [0.0, 0.0, 16.082284]], "positions": [[0.0, 0.414175, 9.082284], [1.640265, 1.877012, 9.082284], [1.640265, 2.705361, 7.0], [0.0, 4.168199, 7.0]]}}, "alignment": "type II, with electrons in phosphorene and holes in PtSeTe, 1.09 eV apart", "barriers_from_first_into_second_eV": {"electron": -0.041, "hole": 0.464}, "stack": {"principal_strains": [[0.003, -0.0105], [0.0108, -0.0029]], "spacing_A": 3.579, "rigid_binding_meV_per_A2": 18.18, "rise_of_second_sheet_by_the_dipole_eV": 0.133, "before_relaxing": {"symbols": ["Se", "Pt", "Te", "Se", "Pt", "Te", "Se", "Pt", "Te", "Se", "Pt", "Te", "Se", "Pt", "Te", "Se", "Pt", "Te", "Se", "Pt", "Te", "Se", "Pt", "Te", "Se", "Pt", "Te", "Se", "Pt", "Te", "Se", "Pt", "Te", "Se", "Pt", "Te", "P", "P", "P", "P", "P", "P", "P", "P", "P", "P", "P", "P", "P", "P", "P", "P", "P", "P", "P", "P", "P", "P", "P", "P", "P", "P", "P", "P", "P", "P", "P", "P", "P", "P", "P", "P", "P", "P", "P", "P"], "cell": [[11.385079, 0.0, 0.0], [-3.871968, 13.307128, 0.0], [0.0, 0.0, 22.310785]], "positions": [[5.647657, 7.762492, 7.0], [5.634834, 9.980346, 8.309944], [3.743732, 8.871418, 9.727501], [7.564406, 4.43571, 7.0], [7.551582, 6.653564, 8.309944], [5.660481, 5.544636, 9.727501], [9.481154, 1.108928, 7.0], [9.46833, 3.326782, 8.309944], [7.577229, 2.217854, 9.727501], [1.852631, 7.762492, 7.0], [1.839807, 9.980346, 8.309944], [-0.051294, 8.871418, 9.727501], [3.769379, 4.43571, 7.0], [3.756556, 6.653564, 8.309944], [1.865454, 5.544636, 9.727501], [5.686128, 1.108928, 7.0], [5.673304, 3.326782, 8.309944], [3.782203, 2.217854, 9.727501], [3.730909, 11.089274, 7.0], [7.590053, 0.0, 8.309944], [1.826984, 12.1982, 9.727501], [-1.942396, 7.762492, 7.0], [-1.955219, 9.980346, 8.309944], [7.538758, 8.871418, 9.727501], [-0.025647, 4.43571, 7.0], [-0.038471, 6.653564, 8.309944], [9.455507, 5.544636, 9.727501], [1.891101, 1.108928, 7.0], [1.878278, 3.326782, 8.309944], [-0.012824, 2.217854, 9.727501], [-0.064118, 11.089274, 7.0], [3.795026, 0.0, 8.309944], [-1.968043, 12.1982, 9.727501], [7.525935, 11.089274, 7.0], [0.0, 0.0, 8.309944], [5.62201, 12.1982, 9.727501], [-1.307446, 11.056254, 13.228501], [0.855584, 10.575151, 13.228501], [1.538823, 11.056253, 15.310785], [1.788952, 13.236577, 15.310785], [0.605455, 8.394828, 13.228501], [2.768485, 7.913725, 13.228501], [3.451725, 8.394827, 15.310785], [3.701853, 10.575151, 15.310785], [4.385093, 11.056254, 13.228501], [6.548123, 10.575151, 13.228501], [7.231363, 11.056253, 15.310785], [7.481491, 13.236577, 15.310785], [2.518357, 5.733403, 13.228501], [4.681386, 5.2523, 13.228501], [5.364626, 5.733402, 15.310785], [5.614754, 7.913726, 15.310785], [6.297995, 8.394828, 13.228501], [8.461025, 7.913725, 13.228501], [9.144264, 8.394827, 15.310785], [-1.990686, 10.575151, 15.310785], [0.65162, 0.410551, 13.228501], [-1.057318, 13.236576, 13.228501], [3.497889, 0.41055, 15.310785], [3.748018, 2.590874, 15.310785], [4.431258, 3.071977, 13.228501], [6.594288, 2.590874, 13.228501], [7.277527, 3.071976, 15.310785], [7.527656, 5.2523, 15.310785], [8.210896, 5.733403, 13.228501], [-1.011153, 5.2523, 13.228501], [-0.327913, 5.733402, 15.310785], [-0.077785, 7.913726, 15.310785], [6.34416, 0.410551, 13.228501], [4.635222, 13.236576, 13.228501], [9.190429, 0.41055, 15.310785], [9.440557, 2.590874, 15.310785], [10.123798, 3.071977, 13.228501], [0.901748, 2.590874, 13.228501], [1.584988, 3.071976, 15.310785], [1.835116, 5.2523, 15.310785]]}, "relaxed": {"symbols": ["Se", "Pt", "Te", "Se", "Pt", "Te", "Se", "Pt", "Te", "Se", "Pt", "Te", "Se", "Pt", "Te", "Se", "Pt", "Te", "Se", "Pt", "Te", "Se", "Pt", "Te", "Se", "Pt", "Te", "Se", "Pt", "Te", "Se", "Pt", "Te", "Se", "Pt", "Te", "P", "P", "P", "P", "P", "P", "P", "P", "P", "P", "P", "P", "P", "P", "P", "P", "P", "P", "P", "P", "P", "P", "P", "P", "P", "P", "P", "P", "P", "P", "P", "P", "P", "P", "P", "P", "P", "P", "P", "P"], "cell": [[11.385079, 0.0, 0.0], [-3.871968, 13.307128, 0.0], [0.0, 0.0, 22.432937]], "positions": [[5.648206, 7.771768, 7.001843], [5.633265, 9.982116, 8.316014], [3.743407, 8.865911, 9.750563], [7.565477, 4.44454, 7.004543], [7.549996, 6.657021, 8.315758], [5.662084, 5.534973, 9.748002], [9.483403, 1.117539, 7.003245], [9.468093, 3.327176, 8.317082], [7.577427, 2.20153, 9.747516], [1.859551, 7.770065, 7.003373], [1.84224, 9.981502, 8.31931], [-0.057642, 8.86817, 9.741166], [3.776327, 4.443664, 7.005851], [3.758302, 6.655053, 8.323994], [1.856841, 5.534668, 9.740821], [5.691726, 1.115932, 7.003919], [5.673963, 3.3248, 8.324567], [3.774386, 2.200048, 9.745778], [3.733366, 11.097127, 7.000705], [7.589604, -0.002223, 8.320568], [1.822604, 12.18487, 9.751057], [-1.939352, 7.77772, 7.000681], [-1.954279, 9.98402, 8.315977], [7.53252, 8.867057, 9.741833], [-0.022028, 4.447878, 7.002749], [-0.036791, 6.657337, 8.315737], [9.449533, 5.539086, 9.737688], [1.895337, 1.115821, 7.002102], [1.880829, 3.326298, 8.316231], [-0.01724, 2.207371, 9.739602], [-0.05899, 11.094866, 7.000654], [3.798146, -0.001794, 8.316659], [-1.972036, 12.191383, 9.742548], [7.528696, 11.101617, 7.0], [0.000684, 0.000216, 8.317052], [5.618677, 12.185763, 9.746889], [-1.30556, 11.046352, 13.31444], [0.84834, 10.569015, 13.314664], [1.545107, 11.055668, 15.398429], [1.779226, 13.23828, 15.403426], [0.609333, 8.378298, 13.341272], [2.759873, 7.90722, 13.337218], [3.46782, 8.398131, 15.412647], [3.69392, 10.581748, 15.397733], [4.385975, 11.057323, 13.306991], [6.542626, 10.577729, 13.305362], [7.234099, 11.054044, 15.394582], [7.476395, 13.237578, 15.396453], [2.520131, 5.723183, 13.355735], [4.67198, 5.260517, 13.350679], [5.376982, 5.736981, 15.42706], [5.61432, 7.920936, 15.406634], [6.302021, 8.385957, 13.311148], [8.462275, 7.911951, 13.315384], [-2.234468, 8.392674, 15.406002], [-2.000711, 10.577868, 15.402791], [0.657962, 0.408369, 13.307441], [-1.057516, 13.239431, 13.309068], [3.502597, 0.404726, 15.40117], [3.732967, 2.587899, 15.420118], [4.43498, 3.074004, 13.34442], [6.587253, 2.607728, 13.336359], [7.289337, 3.069482, 15.418239], [7.523984, 5.255525, 15.412357], [8.212755, 5.724386, 13.319782], [-1.008752, 5.259251, 13.32746], [-0.326948, 5.729116, 15.420923], [-0.087184, 7.914244, 15.42484], [6.350121, 0.41837, 13.320873], [4.631065, 13.249692, 13.315441], [9.200149, 0.409875, 15.402808], [9.437827, 2.59268, 15.402305], [10.130188, 3.069752, 13.313453], [0.906366, 2.600074, 13.316874], [1.584966, 3.063461, 15.413105], [1.820426, 5.249752, 15.432937]]}}, "notes_on_the_results": {"warnings": ["One barrier is too near zero for this method to settle the type of alignment."]}, "run_times": ["r²SCAN+rVV10 relaxation of a free sheet in VASP, on 8×8 k-points (3 atoms): 278 s on 16 vCPUs (AMD EPYC).", "r²SCAN and HSE06 bands of a free sheet in VASP, on 12×12 k-points (3 atoms): 87 s on 16 vCPUs (Intel Xeon).", "r²SCAN bands of a free sheet with spin–orbit coupling in VASP, on 24×24 k-points (3 atoms): 518 s on 16 vCPUs (AMD EPYC).", "r²SCAN+rVV10 relaxation of a free sheet in VASP, on 10×7 k-points (4 atoms): 327 s on 16 vCPUs (Intel Xeon).", "r²SCAN and HSE06 bands of a free sheet in VASP, on 14×10 k-points (4 atoms): 232 s on 16 vCPUs (AMD EPYC).", "r²SCAN bands of a free sheet with spin–orbit coupling in VASP, on 42×30 k-points (4 atoms): 852 s on 16 vCPUs (AMD EPYC).", "r²SCAN+rVV10 search for the stack's spacing in VASP, on 2×2 k-points (76 atoms): 811 s on 60 vCPUs (AMD EPYC).", "r²SCAN+rVV10 relaxation of the stack in VASP, on 2×2 k-points (76 atoms): 1,143 s on 60 vCPUs (AMD EPYC).", "r²SCAN+rVV10 energy and dipole of the stack in VASP, on 2×2 k-points (76 atoms): 445 s on 60 vCPUs (AMD EPYC).", "r²SCAN+rVV10 energy and dipole of the stack's lower sheet in VASP, on 2×2 k-points (36 atoms): 230 s on 60 vCPUs (AMD EPYC).", "r²SCAN+rVV10 energy and dipole of the stack's upper sheet in VASP, on 2×2 k-points (40 atoms): 190 s on 60 vCPUs (AMD EPYC)."]}